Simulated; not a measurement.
{"formula": "K2InVI6", "space_group": "R3", "property": "electric field gradients and quadrupole couplings", "method": {"name": "r²SCAN+U+rVV10 (U = 1 eV on V)", "program": "dft", "known_error": "In our tests on 74 crystals, none a known magnet or with a U, 83 quadrupole couplings lay typically 10% from the measured ones, but small ones can be far off, and in four salts with nearly degenerate d orbitals Fe's Mössbauer splittings were mostly 1.6 to 3 times too large."}, "notes": ["The gradients are for atoms at rest. Vzz is the tensor's principal value of largest size. A coupling is the size of eQVzz/h, for the isotope's tabulated quadrupole moment Q (Stone, IAEA, INDC(NDS)-0833, 2021). A site's number counts its element's sites in the structure's order.", "Spin–orbit coupling is left out, which can move the gradients at and beside In and I. In our tests it moved some heavy elements' by next to nothing, and Bi's in Bi₂Se₃ by over half.", "The remaining notes are on the crystal's structure and ground state.", "In our tests on five chlorides and bromides, the gap in r²SCAN with a U was up to 1.5 eV too narrow.", "r²SCAN+U+rVV10 can choose the wrong magnetic order, or give one to a crystal that really has none."], "caution": "Some of these results are doubtful; see the notes after them.", "values": {"sites": {"K1": {"Vzz_1e21_V_per_m2": 1.06, "asymmetry": 0.18, "isotope": "39K", "quadrupole_coupling_size_MHz": 1.54, "highest_NQR_line_MHz": 0.774}, "K2": {"Vzz_1e21_V_per_m2": 0.98, "asymmetry": 0.03, "isotope": "39K", "quadrupole_coupling_size_MHz": 1.43, "highest_NQR_line_MHz": 0.716}, "In": {"Vzz_1e21_V_per_m2": 1.01, "asymmetry": 0.54, "isotope": "115In", "quadrupole_coupling_size_MHz": 18.9, "highest_NQR_line_MHz": 3.07}, "V": {"Vzz_1e21_V_per_m2": -0.069, "asymmetry": 0.98, "isotope": "51V", "quadrupole_coupling_size_MHz": 0.087, "highest_NQR_line_MHz": 0.017}, "I1": {"Vzz_1e21_V_per_m2": 35.3, "asymmetry": 0.12, "Vzz_axis": "towards a neighbouring In", "isotope": "127I", "quadrupole_coupling_size_MHz": 588, "highest_NQR_line_MHz": 176}, "I2": {"Vzz_1e21_V_per_m2": 36.0, "asymmetry": 0.11, "Vzz_axis": "towards a neighbouring In", "isotope": "127I", "quadrupole_coupling_size_MHz": 599, "highest_NQR_line_MHz": 179}}}, "structure": {"cell": {"a": 8.251, "c": 19.763}, "sites": [["K", "3a", 0, 0, 0], ["K", "3a", 0, 0, 0.4952], ["In", "3a", 0, 0, 0.224], ["V", "3a", 0, 0, 0.722], ["I", "9b", 0.0128, 0.4201, 0.469], ["I", "9b", 0.0865, 0.7344, 0.3054]], "relaxed_in": "r²SCAN+U+rVV10 (U = 1 eV on V)", "starting_structure": "a calculated one from the Alexandria database"}, "ground_state": {"method": "r²SCAN+U+rVV10", "program": "dft", "energy_above_hull_meV_per_atom": 111, "magnetic_order": "antiferromagnetic"}, "notes_on_the_results": {"notes": ["By Löwdin's projections, I1's p orbital along the axis of Vzz holds 1.64 electrons, and the two across it 1.92 each on average; I2's p orbital along the axis of Vzz holds 1.63 electrons, and the two across it 1.91 each on average. These counts move charge from anions to cations, so they compare only between sites with like neighbours, and to about 0.03 electron. In our tests such counts followed large changes of a gradient, but not always those of about 10%.", "The gradients are those of the magnetic state, whose order, uneven filling of the orbitals or slight distortion can give a site a gradient or an asymmetry that the structure's symmetry forbids. Where it makes a site's atoms differ, the largest is given. Vzz runs from +31.9 to +35.3 at I1 and from +32.6 to +36.0 at I2. An NQR line leaves out the hyperfine field of that order, which would split it.", "Where the asymmetry is near 1, Vzz's sign and axis say little.", "The remaining notes are on the crystal's structure and ground state.", "The crystal's relaxation moved far from the starting structure.", "In its magnetic order, a distortion strains the crystal by up to 0.5% and shifts atoms by up to 0.08 Å, which is averaged out in the structure that is given.", "The electrons with a U may settle in several states, and this is the lowest that a search found in this cell.", "The ground state's band edges weren't searched for again with spin–orbit coupling, so its gap with that may be too wide."]}, "run_times": {"this_property": ["r²SCAN+U+rVV10 single point with electric field gradients (20 atoms, 108 k-points, spin-polarised): 9.8 min on 16 vCPUs (Intel Xeon).", "r²SCAN+U+rVV10 single point (20 atoms, 108 k-points, spin-polarised): 9.6 min on 16 vCPUs (Intel Xeon).", "Together these used 5.2 vCPU-hours."]}}